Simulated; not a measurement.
{"material": "amorphous Hf₅₃Sc₄₇ oxide", "family": "amorphous high-κ oxides", "design": {"base": "Hf", "second": "Sc", "second_percent": 47, "third": null, "third_percent": 0, "fourth": null, "fourth_percent": 0, "nitrogen": 0}, "nominal_atomic_percent": {"Hf": 19.17, "O": 63.83, "Sc": 17.0}, "method": "One cell of this glass, which learned potentials quenched from the melt and DFT then relaxed. One cell's values scatter about the glass's. Springs kept the hot anions from pairing. So fast a quench leaves more disorder than a real glass has, and the composition may really crystallise or unmix. VASP then calculated the cells in r²SCAN+rVV10 at one k-point, without spin. A cell counts as relaxed if no force is over 0.15 eV/Å. A learned potential proposes how the ions follow a strain or a field, and directions in which it slides are pinned. That can leave one cell's modulus a fifth too high. The moduli are Voigt's averages, an upper bound. Neighbours are counted within 1.32 times the cation's usual distance to its three nearest anions, and their means are over the cations. The mean bond length averages each kind of bond's median. The formation energy is from the elements' crystals and molecules, whose runs had their own cutoff and k-meshes, with no correction. The electrons' responses are plain r²SCAN's. The spectrum is of independent electrons on a finer mesh, with the empty bands raised by HSE06's shift. Tauc's line is fitted where α is 30,000 to 200,000 per cm, and no gap is given where it ends well below the cells' lowest transitions. The index is at 633 nm, from ε∞ in a finite field, with that spectrum's dispersion.", "check_against_measurements": {"summary": "Against measurements on dense films and bulk glasses of oxides and oxynitrides, this method's mean error, and its root-mean-square error in a change, were: density 1% low and 5% (45 cases); Young's modulus 18% low and 21% (29 cases); index 1% high and 3% (34 cases); dielectric constant κ 3% low and 37% (76 cases); Tauc gap 13% low and 23% (31 cases, and 1 with no value). Over amorphous materials of all sorts, they were 1% high and 2% for 50 bond lengths, and 1% high and 13% for 53 coordination numbers. No formation energy or thermal conductivity was compared.", "properties": {"density": {"bar": "met", "least_change_taken_as_resolved": "12%"}, "Young's modulus": {"bar": "missed, with an error in a change of 21% (23% among films), against a bar of 11% and 64% for predicting no change", "least_change_taken_as_resolved": "26%"}, "refractive index": {"bar": "missed, with an error in a change of 4.1% among films, against a bar of 3.5% and 19% for predicting no change", "least_change_taken_as_resolved": "7%"}, "dielectric constant κ": {"bar": "missed, with an error in a change of 37% (45% among films), against a bar of 15% and 90% for predicting no change", "least_change_taken_as_resolved": "57%"}, "Tauc gap": {"bar": "missed, with an error in a change of 23%, against a bar of 9% and 39% for predicting no change", "least_change_taken_as_resolved": "26%"}, "mean bond length": {"bar": "missed, with an error in a change of 2.7% among films, against a bar of 2% and 22% for predicting no change", "least_change_taken_as_resolved": "4%"}, "mean coordination number": {"bar": "missed, with an error in a change of 13% (15% among films), against a bar of 10% and 69% for predicting no change", "least_change_taken_as_resolved": "17%"}}}, "atoms_in_the_cell": {"Hf": 19, "O": 62, "Sc": 16}, "density_g_per_cm3": 7.407, "youngs_modulus_gpa": 179.179, "mean_coordination": 6.257, "mean_bond_length_angstrom": 2.108, "formation_energy_ev_per_atom": -3.781, "static_dielectric_constant": 22.566, "refractive_index": 2.128, "tauc_gap_ev": 5.463, "bulk_modulus_gpa": 135.913, "shear_modulus_gpa": 69.977, "electronic_dielectric_constant": 4.388, "hse06_gap_between_levels_at_gamma_ev": 5.22, "failures": [], "structure_from_the_learned_potential": {"cubic_cell_side_angstrom": 10.483, "positions_angstrom": {"Hf": [[10.138, 2.729, 8.183], [2.162, 8.124, 9.334], [1.96, 8.645, 5.52], [9.478, 3.197, 4.514], [5.65, 3.373, 4.275], [5.272, 2.281, 8.01], [0.884, 5.856, 4.691], [8.021, 1.048, 2.419], [2.098, 0.463, 8.155], [4.744, 0.068, 3.872], [9.942, 5.915, 7.599], [4.613, 9.502, 0.334], [10.185, 9.026, 2.456], [5.207, 5.421, 1.171], [6.679, 7.215, 9.164], [6.919, 8.294, 2.124], [9.589, 9.32, 8.225], [7.303, 0.651, 9.72], [2.474, 4.28, 9.442]], "O": [[3.013, 10.047, 9.81], [3.855, 5.972, 2.575], [9.207, 0.803, 8.792], [5.059, 8.746, 2.992], [8.947, 5.062, 1.083], [3.839, 0.954, 7.229], [8.773, 4.257, 7.993], [0.838, 4.464, 8.237], [6.972, 2.65, 8.931], [1.645, 2.11, 9.339], [5.283, 8.803, 8.955], [3.833, 2.325, 4.292], [6.228, 1.469, 3.469], [6.438, 0.465, 7.788], [1.339, 5.306, 0.506], [8.145, 9.467, 3.285], [8.709, 7.626, 1.517], [1.175, 1.881, 6.921], [2.873, 8.909, 7.555], [6.897, 7.286, 4.728], [0.802, 9.863, 6.87], [0.723, 7.92, 1.069], [4.05, 3.851, 0.211], [9.966, 4.84, 5.786], [9.188, 2.683, 2.519], [8.538, 7.159, 6.78], [7.927, 8.991, 9.259], [8.75, 9.907, 6.43], [5.137, 1.061, 9.881], [0.924, 2.202, 4.445], [0.032, 4.693, 3.269], [3.747, 3.725, 7.724], [9.289, 0.05, 1.176], [1.832, 7.416, 3.732], [6.577, 10.036, 1.034], [8.546, 6.298, 9.266], [5.206, 5.146, 5.208], [3.799, 7.536, 5.657], [5.846, 6.396, 7.489], [0.715, 9.846, 9.412], [3.299, 7.836, 0.508], [2.897, 10.248, 4.592], [9.753, 2.902, 10.204], [9.624, 7.077, 3.884], [6.541, 6.259, 2.512], [8.706, 1.222, 4.371], [5.866, 10.038, 5.447], [2.953, 6.185, 8.714], [5.633, 3.808, 2.295], [2.433, 4.822, 5.496], [0.834, 7.083, 6.301], [4.029, 0.626, 1.938], [7.159, 2.041, 0.836], [1.499, 2.406, 1.504], [5.808, 7.583, 0.526], [7.677, 4.304, 4.391], [6.298, 5.307, 9.983], [1.166, 10.365, 2.038], [0.239, 7.454, 8.856], [9.172, 2.215, 6.412], [6.081, 2.589, 6.149], [0.162, 9.425, 4.442]], "Sc": [[4.895, 6.91, 4.08], [4.877, 9.602, 7.177], [2.135, 1.305, 2.97], [7.115, 5.792, 6.01], [2.549, 2.874, 5.802], [10.397, 0.655, 5.587], [7.383, 0.942, 6.008], [2.222, 6.801, 1.813], [3.908, 5.798, 6.873], [5.095, 2.195, 1.094], [8.475, 5.729, 2.911], [8.609, 8.367, 5.088], [0.06, 3.769, 1.416], [7.98, 4.165, 9.875], [9.9, 6.65, 0.215], [0.515, 0.954, 0.366]]}}, "structure_relaxed_by_dft": {"cubic_cell_side_angstrom": 10.458, "positions_angstrom": {"Hf": [[10.074, 2.71, 8.152], [2.139, 8.101, 9.381], [1.946, 8.632, 5.525], [9.459, 3.192, 4.494], [5.645, 3.388, 4.241], [5.265, 2.265, 7.966], [0.881, 5.84, 4.675], [8.006, 1.031, 2.402], [2.104, 0.447, 8.165], [4.722, 0.095, 3.88], [9.917, 5.897, 7.573], [4.611, 9.452, 0.412], [10.199, 8.987, 2.453], [5.172, 5.449, 1.159], [6.666, 7.207, 9.151], [6.921, 8.267, 2.177], [9.574, 9.302, 8.187], [7.265, 0.612, 9.673], [2.443, 4.25, 9.4]], "O": [[2.986, 9.988, 9.876], [3.827, 5.933, 2.603], [9.172, 0.799, 8.754], [5.013, 8.753, 2.933], [8.912, 5.059, 1.064], [3.83, 0.937, 7.217], [8.723, 4.242, 7.949], [0.811, 4.44, 8.196], [6.941, 2.638, 8.92], [1.676, 2.115, 9.34], [5.281, 8.803, 8.979], [3.836, 2.307, 4.287], [6.276, 1.459, 3.575], [6.427, 0.464, 7.733], [1.307, 5.287, 0.483], [8.163, 9.451, 3.29], [8.711, 7.618, 1.52], [1.16, 1.86, 6.936], [2.859, 8.889, 7.581], [6.885, 7.315, 4.663], [0.798, 9.839, 6.866], [0.775, 7.923, 0.997], [4.029, 3.882, 0.19], [9.934, 4.833, 5.757], [9.13, 2.704, 2.5], [8.504, 7.151, 6.751], [7.916, 8.96, 9.233], [8.727, 9.904, 6.399], [5.122, 1.025, 9.842], [0.937, 2.222, 4.454], [0.035, 4.688, 3.241], [3.719, 3.707, 7.695], [9.322, 0.041, 1.195], [1.809, 7.416, 3.708], [6.603, 9.994, 1.052], [8.525, 6.268, 9.232], [5.195, 5.159, 5.192], [3.777, 7.535, 5.652], [5.822, 6.426, 7.458], [0.71, 9.834, 9.392], [3.357, 7.705, 0.518], [2.882, 10.239, 4.615], [9.715, 2.893, 10.175], [9.61, 7.053, 3.854], [6.51, 6.228, 2.518], [8.744, 1.208, 4.336], [5.835, 9.964, 5.429], [2.919, 6.167, 8.681], [5.617, 3.796, 2.263], [2.429, 4.812, 5.492], [0.813, 7.073, 6.278], [4.062, 0.663, 1.944], [7.121, 2.009, 0.83], [1.503, 2.41, 1.512], [5.841, 7.556, 0.551], [7.647, 4.301, 4.381], [6.267, 5.296, 9.944], [1.211, 10.336, 2.064], [0.224, 7.453, 8.814], [9.137, 2.217, 6.369], [6.063, 2.599, 6.129], [0.164, 9.395, 4.444]], "Sc": [[4.862, 6.913, 4.062], [4.864, 9.549, 7.178], [2.153, 1.339, 2.982], [7.083, 5.811, 5.973], [2.538, 2.86, 5.816], [10.374, 0.66, 5.57], [7.336, 0.931, 5.912], [2.2, 6.73, 1.81], [3.877, 5.796, 6.868], [5.061, 2.225, 1.018], [8.452, 5.691, 2.896], [8.626, 8.355, 5.071], [0.039, 3.755, 1.398], [7.945, 4.148, 9.848], [9.867, 6.649, 0.197], [0.555, 0.931, 0.387]]}}, "run_times": ["melt and quench on the learned potential PET-MAD-S 1.6 (with VASP's single points, to correct its pressure), 6 runs (97 to 102 atoms): 6,045 to 9,091 s each on 4 vCPUs (AMD EPYC, Intel Xeon).", "r²SCAN+rVV10 relaxation in VASP, 6 runs (97 to 102 atoms): 336 to 1,032 s each on 16 vCPUs (AMD EPYC, Intel Xeon).", "r²SCAN response to a field in VASP, 4 runs (97 to 102 atoms): 1,731 to 1,944 s each on 16 vCPUs (AMD EPYC).", "r²SCAN+rVV10 force constants in VASP, 4 runs (97 to 102 atoms): 698 to 945 s each on 16 vCPUs (AMD EPYC, Intel Xeon).", "r²SCAN+rVV10 elastic constants in VASP, 6 runs (97 to 102 atoms): 1,049 to 1,805 s each on 16 vCPUs (AMD EPYC, Intel Xeon).", "HSE06 levels in VASP, 4 runs (97 to 102 atoms): 169 to 380 s each on 16 vCPUs (AMD EPYC, Intel Xeon).", "r²SCAN optical spectrum in VASP, 4 runs (97 to 102 atoms): 543 to 1,012 s each on 16 vCPUs (AMD EPYC, Intel Xeon)."]}